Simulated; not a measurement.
{"formula": "CoPd5Se12", "space_group": "C2/m", "property": "plasma frequency and Fermi velocity", "method": {"name": "r²SCAN+rVV10", "program": "The DFT code and BoltzTraP2 26.3.1", "known_error": "In our tests on 28 metals, its plasma frequencies missed the measured ones by 13% in the median and were mostly too high, most of all in the magnets Fe and FeSn, at 1.7 and 2.6 times the measured."}, "notes": ["BoltzTraP2 interpolated the bands from 488 irreducible k-points. The sums over the Fermi surface are at 300 K, without spin–orbit coupling. The plasma frequency is Drude's, unscreened. All electrons are taken to have one mean free path λ, which isn't calculated. Correlations that make electrons heavier are left out."], "structure": {"cell": {"a": 6.374, "b": 11.039, "c": 10.686, "beta": 101.41}, "sites": [["Co", "2a", 0, 0, 0], ["Pd", "2d", 0, 0.5, 0.5], ["Pd", "4g", 0, 0.3334, 0], ["Pd", "4h", 0, 0.1663, 0.5], ["Se", "4i", 0.209, 0, 0.6276], ["Se", "4i", 0.3571, 0, 0.1192], ["Se", "8j", 0.1193, 0.1587, 0.8808], ["Se", "8j", 0.2087, 0.3333, 0.6267]], "relaxed_in": "r²SCAN+rVV10", "starting_structure": "a calculated one from the Alexandria database"}, "values": {"plasma_frequency_eV": 2.06, "rms_fermi_velocity_1e5_m_per_s": 4.53, "resistivity_times_mean_free_path_1e-16_ohm_m2": 54.8, "lowest_plasma_frequency_eV": 1.83, "highest_plasma_frequency_eV": 2.16, "resistivity_times_mean_free_path_along_best_axis_1e-16_ohm_m2": 50.0, "resistivity_times_mean_free_path_along_worst_axis_1e-16_ohm_m2": 66.8}, "ground_state": {"method": "r²SCAN+rVV10", "program": "dft", "energy_above_hull_meV_per_atom": 21, "magnetic_order": "none"}, "notes_on_the_results": {"notes": ["The plasma frequency is 1.83 eV at 3° from the normal to the ab plane and 2.16 across that direction, with a root mean square of 2.06. On their own k-mesh, these sums have 0.16 states per eV and atom at the Fermi level.", "The resistivity times λ is 50.0 × 10⁻¹⁶ Ω m² at 3° from a, 50.6 along b and 66.8 at 3° from the normal to the ab plane, with a harmonic mean of 54.8."]}, "run_times": {"this_property": ["r²SCAN+rVV10 single point with band energies, 5 runs (18 atoms, 135 k-points): from 24 s (bands at 74 k-points) to 3.0 min (bands at 488 k-points) on 16 vCPUs (Intel Xeon), summing to 6.8 min.", "BoltzTraP2, band interpolation and Boltzmann transport, 3 runs (18 atoms, 8 bands): from 3 s (74 irreducible k-points) to 4 s (488 irreducible k-points) on 4 vCPUs (AMD EPYC), summing to 10 s.", "Together these used 1.8 vCPU-hours."]}}